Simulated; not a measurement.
{"what": "the Hf 4f XPS line, atom by atom", "series": ["the Hf 4f line in this stack, by the atom's bonds and depth, with typical atoms of the commonest and the most unlike bondings"], "stack": "monoclinic HfO₂(001) between TiN(111) electrodes", "model": "The clean cell has 356 atoms and an area of 159 Å², with sides of 15.3 and 10.4 Å. It repeats the electrode and the oxide with no vacuum, so it's a shorted capacitor with two interfaces, whose outer planes of metal are 18.3 Å apart. The electrode is 7 atomic planes of rock-salt TiN(111), ending in Ti. It's strained by +2.5% and 0.0% in the plane, to fit the oxide, which has r²SCAN's lattice. The oxide has its exact formula, with no further oxygen for the electrode. From interface 1 to 2, its planes of 12 cations have 12, 24, 24, 24, 24, 24 and 12 O atoms before, between and after them. The learned potential PET-MAD annealed its faces from 2200 K, with springs that kept the electrode whole and the layers from mixing. r²SCAN took the lowest of 3 such stacks, tried 28 local disturbances on it (none of the last round lowered it by over 0.06 eV), and relaxed its atoms and period. It is one model, and a real interface has many structures.", "method": "XPS binding energies by ΔSCF in VASP 6.6.1, with plane waves to 420 eV and PAW potentials, in the meta-GGA r²SCAN, the meta-GGA LAK and the GGA PBEsol, each self-consistent. A binding energy is the total energy with one core electron taken from one atom, less the ground state's, with the atoms held. The valence electrons relax about the hole. The hole is spherical and has no spin, and the other core electrons are frozen, so there are no multiplets, spin–orbit splittings, satellites or widths. The structures were relaxed beforehand in our DFT code's r²SCAN. The runs have the one k-point (¼, ¼, 0), 0.2 eV of Gaussian smearing and no spin. The electron goes to the Fermi level, so the cell stays neutral. The hole's periodic images are removed by this study's own model of a Gaussian charge between grounded plates, with the oxide's calculated optical permittivity. The metal's electrons screen the hole, partly on its own atom, whose gain is counted in the bands within about 1 eV of the Fermi level. Holes are made only in the metal and within about 5.5 Å of it, since in so small a cell a further one and its images can pull the oxide's conduction band down to the Fermi level. The PAW files are Hf_sv_GW, N, O and Ti_sv. Where mixing didn't settle, a run went on by direct minimisation, and any error from FEXCP is that first try's.", "known_errors": "Against measurements, this study's HSE06 values (r²SCAN's at metals) were off on average by 0.32 eV (28.4%) in 55 shifts of atoms at interfaces or defects (with the right sign in 50 of the 51 of 0.3 eV or more), 0.33 eV (12.1%) in 16 shifts between layers (with the right sign in 16 of the 16 of 0.3 eV or more) and 0.42 eV (42% of a typical shift of 1 eV) in 38 lines counted from another element's or from a metal's Fermi level. Our marks are 25% with nine right signs in ten for each of the first two groups, and 0.5 eV for the third. By those, the first misses. Without GeO₂'s values, whose miss led us to change Ge's PAW file, the first group was 0.29 eV (26.6%) off, and the first misses. 49 more measured values have no calculated one. A measured peak's assignment to a bonding is itself often inferred, and some were measured on another shell, as Ga's and Ge's 3d. As a test of the frozen core, HSE06's shifts between gas molecules were set against all-electron ΔSCF in PySCF: Hf 4f was, on average over 3 shifts, 0.29 eV (21%) too large. The oxide's binding energies include this model's interface dipole, and are probably too high: against 18 measurements, such stacks' barriers for electrons in our DFT code's HSE06 were 0.8 eV off on average (25%) with oxidised interfaces and 1.3 eV (42%) with stoichiometric ones, mostly too low. In r²SCAN, in two stacks on Ru, a 4 × 4 mesh of k-points lowered the metal's line by 0.12 to 0.13 eV, which can be most of a metal atom's shift, and six of the oxide's by up to 0.06 eV (6% of a shift of 1 eV). In four stacks, twice the area moved eight of the oxide's lines by −0.07 to +0.12 eV. It raised most those whose hole draws part of an electron into the oxide, as happens where the barrier is low. ", "notes": ["No value is given where the hole and its periodic images pull an empty level of the oxide down to the Fermi level, and so draw electrons from the metal, which sudden photoemission need not do. That is so in r²SCAN, LAK and PBEsol for Hf199, Hf196 and Hf299.", "A hole within 3.5 Å of the metal can take much of an electron from it. Its value is then that of this well-screened state, which lies up to about 1 eV under the poorly screened one, may hold only part of the line's intensity, and doesn't count in a mean line. That is so in r²SCAN, LAK and PBEsol for Hf158, Hf153, Hf161 and Hf339, and in r²SCAN and PBEsol for Hf340, and in PBEsol for Hf342."], "conventions": "A shift is positive where the binding energy is higher, and counts from a layer's mean line in the clean stack: Hf 4f from that of the monoclinic HfO₂(001). A mean line is that of the layer's regular inner atoms, with their mean initial state and the mean screening of up to three of them. In the oxide they are those 3 to 5.5 Å from the metal, which screens them more than it would a thick film, and so unevenly that this zero is uncertain by a few tenths of an eV. A shift's initial-state part is that of the core's Kohn–Sham level in the ground state, and its final-state part is the rest, which comes from how the hole is screened. Each binding energy is calculated as a difference from the same line in a gas. A shift uses no measured value. Bader charges are our DFT code's, in r²SCAN, without the hole. Atoms keep their numbers in the clean stack. A depth counts from the plane that divides two layers, which an interface's own atoms can lie on either side of.", "mean_lines": [{"line": "Hf 4f", "layer": "monoclinic HfO₂(001)", "inner_atoms": 24, "of_which_a_hole_counts_in_the_mean": 0, "shift_eV": "the zero", "standard_deviation_of_their_initial_state_shifts_in_PBEsol_eV": 0.17}], "atoms_with_a_hole": [{"atom": "Hf158", "place": "2.5 Å into the monoclinic HfO₂(001) from the electrode's outer plane at interface 1", "bonds_angstrom": {"O170": 1.99, "O176": 2.155, "O182": 2.156, "O145": 2.259, "Ti125": 3.095}, "bader_charge": 1.51, "Hf 4f binding energy from the Fermi level, less that of gaseous HfF₄ from the vacuum, eV": {"r²SCAN": -9.37, "LAK": -9.27, "PBEsol": -9.17}, "its_gain_of_electrons_with_the_hole_in_r²SCAN": 0.53}, {"atom": "Hf153", "place": "2.7 Å into the monoclinic HfO₂(001) from the electrode's outer plane at interface 1", "bonds_angstrom": {"O165": 1.989, "O141": 2.044, "O171": 2.057, "O147": 2.109, "O183": 2.316, "O177": 2.364}, "bader_charge": 2.53, "Hf 4f binding energy from the Fermi level, less that of gaseous HfF₄ from the vacuum, eV": {"r²SCAN": -8.77, "LAK": -8.62, "PBEsol": -8.75}, "its_gain_of_electrons_with_the_hole_in_r²SCAN": 0.69}, {"atom": "Hf161", "place": "2.7 Å into the monoclinic HfO₂(001) from the electrode's outer plane at interface 1", "bonds_angstrom": {"O149": 1.993, "O168": 2.002, "O171": 2.103, "O185": 2.276, "O178": 2.39, "Ti137": 2.964}, "bader_charge": 2.16, "Hf 4f binding energy from the Fermi level, less that of gaseous HfF₄ from the vacuum, eV": {"r²SCAN": -8.85, "LAK": -8.73, "PBEsol": -8.74}, "its_gain_of_electrons_with_the_hole_in_r²SCAN": 0.36}, {"atom": "Hf199", "place": "5.4 Å into the monoclinic HfO₂(001) from the electrode's outer plane at interface 1", "bonds_angstrom": {"O201": 2.079, "O219": 2.086, "O183": 2.098, "O181": 2.149, "O211": 2.173, "O175": 2.22, "O217": 2.277}, "bader_charge": 2.73}, {"atom": "Hf196", "place": "5.4 Å into the monoclinic HfO₂(001) from the electrode's outer plane at interface 1", "bonds_angstrom": {"O186": 1.997, "O204": 2.039, "O178": 2.111, "O208": 2.122, "O222": 2.16, "O214": 2.324, "O172": 2.367}, "bader_charge": 2.72}, {"atom": "Hf299", "place": "5.5 Å into the monoclinic HfO₂(001) from the electrode's outer plane at interface 2", "bonds_angstrom": {"O311": 2.013, "O291": 2.058, "O275": 2.108, "O317": 2.142, "O287": 2.177, "O323": 2.215, "O281": 2.299}, "bader_charge": 2.71}, {"atom": "Hf339", "place": "2.6 Å into the monoclinic HfO₂(001) from the electrode's outer plane at interface 2", "bonds_angstrom": {"O327": 2.02, "O345": 2.031, "O351": 2.052, "O321": 2.067, "O315": 2.398}, "bader_charge": 2.2, "Hf 4f binding energy from the Fermi level, less that of gaseous HfF₄ from the vacuum, eV": {"r²SCAN": -9.23, "LAK": -9.11, "PBEsol": -9.1}, "its_gain_of_electrons_with_the_hole_in_r²SCAN": 0.28}, {"atom": "Hf340", "place": "2.6 Å into the monoclinic HfO₂(001) from the electrode's outer plane at interface 2", "bonds_angstrom": {"O328": 2.022, "O346": 2.027, "O322": 2.094, "O316": 2.337, "Ti1": 2.873}, "bader_charge": 1.56, "Hf 4f binding energy from the Fermi level, less that of gaseous HfF₄ from the vacuum, eV": {"r²SCAN": -9.72, "LAK": -9.61, "PBEsol": -9.51}, "its_gain_of_electrons_with_the_hole_in_r²SCAN": 0.44}, {"atom": "Hf342", "place": "2.5 Å into the monoclinic HfO₂(001) from the electrode's outer plane at interface 2", "bonds_angstrom": {"O330": 1.991, "O324": 2.103, "O318": 2.115, "Ti13": 2.873, "Ti14": 3.119}, "bader_charge": 1.43, "Hf 4f binding energy from the Fermi level, less that of gaseous HfF₄ from the vacuum, eV": {"r²SCAN": -9.52, "LAK": -9.43, "PBEsol": -9.26}, "its_gain_of_electrons_with_the_hole_in_r²SCAN": 0.28}, {"atom": "Hf343", "place": "2.5 Å into the monoclinic HfO₂(001) from the electrode's outer plane at interface 2", "bonds_angstrom": {"O331": 2.001, "O352": 2.018, "O325": 2.125, "O349": 2.196, "O355": 2.211, "O319": 2.288}, "bader_charge": 2.35, "Hf 4f binding energy from the Fermi level, less that of gaseous HfF₄ from the vacuum, eV": {"r²SCAN": -8.9, "LAK": -8.76, "PBEsol": -8.82}, "its_gain_of_electrons_with_the_hole_in_r²SCAN": 0.26}], "PBEsol's initial-state shifts of all the Hf atoms, with no hole": [{"layer": "monoclinic HfO₂(001)", "bonded_to": "five O", "atoms": 4, "mean_eV": -0.7, "range_eV": [-0.77, -0.66]}, {"layer": "monoclinic HfO₂(001)", "bonded_to": "six O", "atoms": 10, "mean_eV": -0.33, "range_eV": [-0.81, 0.01]}, {"layer": "monoclinic HfO₂(001)", "bonded_to": "seven O", "atoms": 49, "mean_eV": 0.0, "range_eV": [-0.27, 0.28]}, {"layer": "monoclinic HfO₂(001)", "bonded_to": "six O and one Ti", "atoms": 1, "mean_eV": -0.25}, {"layer": "monoclinic HfO₂(001)", "bonded_to": "five O and one Ti", "atoms": 4, "mean_eV": -0.53, "range_eV": [-1.06, -0.27]}, {"layer": "monoclinic HfO₂(001)", "bonded_to": "four O and one Ti", "atoms": 3, "mean_eV": -0.58, "range_eV": [-0.9, -0.43]}, {"layer": "monoclinic HfO₂(001)", "bonded_to": "three O and two Ti", "atoms": 1, "mean_eV": -0.52}], "median minutes for one hole on 32 CPUs, with each functional starting from the last one's orbitals": {"PBEsol": 34.3, "r²SCAN": 23.2, "LAK": 32.4}, "run_times": ["single points of the ground state in VASP, in PBEsol, then r²SCAN, then LAK (356 atoms): 4,106 s on 32 vCPUs (AMD EPYC).", "single points with a core hole in VASP, in PBEsol, then r²SCAN, then LAK, 10 runs (356 atoms): 3,600 to 12,038 s each on 32 vCPUs (AMD EPYC, Intel Xeon)."]}